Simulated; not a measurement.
{"formula": "WMo3", "space_group": "Fm-3m", "property": "vacancy", "of": {"defect": "Mo vacancy", "site": ["Mo", "4b", 0.5, 0.5, 0.5], "charge": 0}, "method": {"name": "r²SCAN supercell, relaxed in a fixed cell", "program": "dft", "known_error": "In 25 pure metals the vacancy's energy was 0.3 eV from the measured one on average and up to 1.1 eV off; no alloy or metallic compound was checked, and of magnetic compounds only two oxides, whose O vacancies were 0.3 and 0.9 eV too high."}, "notes": ["It is in a supercell of 64 atoms that repeats every 10.9 Å.", "An element's sites are numbered in the order in which the structure lists them.", "The values leave out spin–orbit coupling."], "caution": "Some of these results are doubtful; see the notes after them.", "values": {"formation_energy_with_its_atom_put_in_its_element_eV": 3.13, "the_same_with_no_atom_moved_eV": 3.21, "element_as": "bcc Mo (space group Im-3m)", "change_of_net_moment_muB": 0.0}, "structure": {"cell": {"a": 6.311}, "sites": [["W", "4a", 0, 0, 0], ["Mo", "4b", 0.5, 0.5, 0.5], ["Mo", "8c", 0.25, 0.25, 0.25]], "relaxed_in": "r²SCAN", "starting_structure": "a calculated one from the Open Quantum Materials Database"}, "ground_state": {"method": "r²SCAN", "program": "dft", "energy_above_hull_meV_per_atom": 1, "magnetic_order": "none"}, "notes_on_the_results": {"notes": ["Of the sites that DFT relaxed, the cheapest is Mo1.", "Relaxing moves the nearest atoms: 8 Mo by 0.02 Å inwards on average; 6 W by 0.03 Å inwards on average.", "The final run's finer k-points lowered the vacancy's energy by 0.22 eV, which is included. A learned potential (PET-OMat) gave DFT its first guesses, and found no other low minimum by pushing the atoms around this vacancy. Also relaxed: Mo2, 0.22 eV higher (its largest move is Mo's 0.04 Å). That comparison is only on the relaxation's coarser k-points.", "The crystal lies above a mixture that has elemental Mo, so Mo's chemical potential in it may be above the element's, which would raise the energy by as much."]}, "run_times": {"this_property": ["The learned potential PET-OMat, relaxations of a supercell with a vacancy (63 atoms, 2 defect positions): 21 s on 16 vCPUs (Intel Xeon).", "r²SCAN relaxation in a fixed cell, 3 runs (3×3×3 k-mesh, 4 steps): from 22 s to 48 s (both of those: 63 atoms) on 16 vCPUs (AMD EPYC), summing to 93 s.", "r²SCAN single point, 7 runs (63 atoms): from 17 s (3×3×3 k-mesh) to 87 s (6×6×6 k-mesh) on 16 vCPUs (AMD EPYC), summing to 5.8 min.", "r²SCAN single point, 2 runs (4 atoms): 4 s (432 k-points) and 6 s (3,456 k-points) on 4 vCPUs (AMD EPYC).", "Together these used 2.1 vCPU-hours.", "Its runs, timed or not, include those on the perfect crystal, but not any shared ones behind its element's energy."]}}